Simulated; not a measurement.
{"formula": "Ag2ZnScF7", "space_group": "Imm2", "property": "large polarons", "method": {"name": "r²SCAN, by Fröhlich's model and Feynman's solution of it, from the band masses, the Born charges and the vibrations at Γ", "program": "dft", "known_error": "In our tests on six simple semiconductors and halides, the electrons' coupling lay within 20% of the value that follows from measurements in five (listed by Devreese, arXiv:cond-mat/0004497) and was half of it in CuCl (whose measured phonon we took from memory), and holes, edges of d or f bands and compounds of Pb, Bi or Po weren't tested."}, "notes": ["Masses are in electron masses, at the polar phonons' energy from each band edge, and α is the Fröhlich coupling. The model leaves out short-range forces, which can trap a carrier whatever its α.", "Here k is in the reciprocal vectors of the cell that is given.", "The remaining notes are on the crystal's structure and ground state.", "r²SCAN puts Cu's and Ag's filled d levels too high, so such a compound's gap is typically 1 to 2 eV too narrow, and can close."], "caution": "Some of these results are doubtful; see the notes after them.", "structure": {"cell": {"a": 7.445, "b": 10.61, "c": 7.785}, "sites": [["Ag", "4c", 0.2431, 0, 0], ["Ag", "4d", 0, 0.2635, 0.2146], ["Zn", "4c", 0.2477, 0, 0.4661], ["Sc", "4d", 0, 0.2485, 0.7186], ["F", "2a", 0, 0, 0.3762], ["F", "2b", 0, 0.5, 0.0489], ["F", "4d", 0, 0.1552, 0.948], ["F", "4d", 0, 0.3474, 0.4932], ["F", "8e", 0.1979, 0.133, 0.6458], ["F", "8e", 0.1999, 0.3663, 0.7857]], "relaxed_in": "r²SCAN", "starting_structure": "a calculated one from the Materials Cloud three-dimensional crystals database, as copied in the data set Massive Atomic Diversity"}, "values": {"electron_frohlich_coupling": null, "electron_polaron_binding_meV": null, "electron_polaron_mass_m_e": null, "hole_frohlich_coupling": null, "hole_polaron_binding_meV": null, "hole_polaron_mass_m_e": null, "mean_longitudinal_polar_phonon_meV": null}, "ground_state": {"method": "r²SCAN", "program": "dft", "energy_above_hull_meV_per_atom": 12, "magnetic_order": "none"}, "notes_on_the_results": {"notes": ["A vibration at Γ is too near zero to tell whether the crystal would distort. It lies at 18i cm⁻¹, and its kinetic energy is 97% F.", "ε∞ is 2.60. What follows is for the undistorted crystal, and leaves out any vibration that stays imaginary with the long wave's own field. By the others, 1/ε∞ − 1/ε₀, as a mean over directions, is 0.322. The longitudinal polar modes that screen most lie between 6 and 71 meV. One mean stands for them only roughly. Of all this, only ε∞ counts as a value.", "Electrons, at Γ: the conductivity mass is 0.58, and α uses ⟨√m⟩² = 0.58. Summed over the polar modes, α is 6.04, and with a mean phonon of 29 meV the length √(ħ/2mω) is 15.1 Å. The polaron is bound by 195 meV, and its mass is 4.1. The polaron's binding and mass are unsure, since so strongly coupled a carrier may well trap itself and hop, which a large polaron's model doesn't describe. None of these numbers for the electrons counts as a value, since the crystal may distort.", "Holes, at the zone-boundary point k = (0.5, 0, 0.5): the conductivity mass is 7.6, and α uses ⟨√m⟩² = 7.8. Summed over the polar modes, α is 22.20, and with a mean phonon of 29 meV the length √(ħ/2mω) is 4.1 Å. The polaron is bound by 1580 meV, and its mass is 34000. The polaron's binding and mass are unsure, since so strongly coupled a carrier may well trap itself and hop, which a large polaron's model doesn't describe. None of these numbers for the holes counts as a value, since the crystal may distort."]}, "run_times": {"this_property": ["r²SCAN DFPT Γ-point phonons, permittivity and Born charges with their ground state (22 atoms, 48 k-points, further k-points of its own for the field's response): 1.7 min on 16 vCPUs (AMD EPYC).", "r²SCAN single point with band energies, 2 runs (22 atoms, 3×3×3 k-mesh): 18 s (bands at 56 k-points) and 21 s (bands at 105 k-points) on 16 vCPUs (AMD EPYC).", "Together these used 38 vCPU-minutes."]}}